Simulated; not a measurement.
{"formula": "Zr4CoBi", "space_group": "P2_1/m", "property": "electric field gradients and quadrupole couplings", "method": {"name": "r²SCAN", "program": "dft", "known_error": "In our tests on 74 crystals, 83 quadrupole couplings of various elements lay typically 10% from the measured ones, and within 25% four times in five, though small ones can be far off."}, "notes": ["The gradients are for atoms at rest. Vzz is the tensor's principal value of largest size. A coupling is the size of eQVzz/h, for the isotope's tabulated quadrupole moment Q (Stone, IAEA, INDC(NDS)-0833, 2021, and for Bi arXiv:2503.19488). A site's number counts its element's sites in the structure's order. The gradients are calculated with harder PAW data than usual, which can change the gradients at elements other than Bi by about a tenth.", "Spin–orbit coupling is left out, which can move the gradients at and beside Bi. In our tests it moved some heavy elements' by next to nothing, and Bi's in Bi₂Se₃ by over half.", "The remaining notes are on the crystal's structure and ground state.", "r²SCAN puts the magnetic metals Cr, Fe and Co too low in energy beside many of their compounds, so one that has been made can seem unstable, most of all where that element is among its competing phases."], "caution": "Some of these results are doubtful; see the notes after them.", "values": {"sites": {"Zr1": {"Vzz_1e21_V_per_m2": 4.32, "asymmetry": 0.7, "isotope": "91Zr", "quadrupole_coupling_size_MHz": 18.4, "highest_NQR_line_MHz": 5.11}, "Zr2": {"Vzz_1e21_V_per_m2": 5.53, "asymmetry": 0.35, "isotope": "91Zr", "quadrupole_coupling_size_MHz": 23.5, "highest_NQR_line_MHz": 6.9}, "Zr3": {"Vzz_1e21_V_per_m2": 3.69, "asymmetry": 0.33, "isotope": "91Zr", "quadrupole_coupling_size_MHz": 15.7, "highest_NQR_line_MHz": 4.62}, "Co": {"Vzz_1e21_V_per_m2": 7.35, "asymmetry": 0.33, "isotope": "59Co", "quadrupole_coupling_size_MHz": 74.6, "highest_NQR_line_MHz": 15.8}, "Bi": {"Vzz_1e21_V_per_m2": -26.5, "asymmetry": 0.93, "Vzz_axis": "at 28° to its shortest bond (to Zr)", "isotope": "209Bi", "quadrupole_coupling_size_MHz": 270, "highest_NQR_line_MHz": 41.8}}}, "structure": {"cell": {"a": 5.665, "b": 6.173, "c": 7.667, "beta": 97.21}, "sites": [["Zr", "2e", 0.1031, 0.25, 0.0525], ["Zr", "2e", 0.8591, 0.25, 0.6616], ["Zr", "4f", 0.3797, 0.5041, 0.79], ["Co", "2e", 0.6749, 0.25, 0.9505], ["Bi", "2e", 0.2802, 0.25, 0.4395]], "relaxed_in": "r²SCAN", "starting_structure": "a calculated one from the Alexandria database"}, "ground_state": {"method": "r²SCAN", "program": "dft", "energy_above_hull_meV_per_atom": 80, "magnetic_order": "none"}, "notes_on_the_results": {"notes": ["By Löwdin's projections, Bi's p orbital along the axis of Vzz holds 1.29 electrons, and the two across it 1.27 each on average. These counts move charge from anions to cations, so they compare only between sites with like neighbours, and to about 0.03 electron. In our tests an imbalance of under 0.2 electron followed the gradient poorly.", "At Zr1, Zr2, Zr3 and Co, a coarser mesh of k-points may change the gradient by up to a quarter, or by 0.04 × 10²¹ V/m² where it is small.", "Where the asymmetry is near 1, Vzz's sign and axis say little."]}, "run_times": {"this_property": ["r²SCAN single point with electric field gradients, 2 runs (12 atoms, 800 eV cutoff): 54 s (350 k-points) and 1.7 min (756 k-points) on 16 vCPUs (Intel Xeon).", "r²SCAN single point (12 atoms, 350 k-points): 34 s on 16 vCPUs (Intel Xeon).", "Together these used 50 vCPU-minutes."]}}